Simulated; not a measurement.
{"formula": "NH4MgPO4·6H2O", "space_group": "Pmn2_1", "property": "electric field gradients and quadrupole couplings", "method": {"name": "r²SCAN+rVV10", "program": "dft", "known_error": "In our tests on 74 crystals, 83 quadrupole couplings of various elements lay typically 10% from the measured ones, and within 25% four times in five, though small ones can be far off."}, "notes": ["The gradients are for atoms at rest. Vzz is the tensor's principal value of largest size. A coupling is the size of eQVzz/h, for the isotope's tabulated quadrupole moment Q (Stone, IAEA, INDC(NDS)-0833, 2021). A site's number counts its element's sites in the structure's order.", "Our tests had no ²H, and no ¹⁴N in a molecule. Where water or a CH₃, NH₃ or NH₄ group turns, a measured coupling is an average, and can be far smaller.", "The remaining notes are on the crystal's structure and ground state.", "In a crystal of molecules, the gap in r²SCAN+rVV10 was typically 35 to 45% narrower than by G₀W₀ in our tests."], "caution": "Some of these results are doubtful; see the notes after them.", "structure": {"cell": {"a": 6.902, "b": 6.049, "c": 11.128}, "sites": [["N", "2a", 0, 0.1217, 0.0003], ["H", "2a", 0, 0.1449, 0.0915], ["H", "2a", 0, 0.2709, 0.9529], ["H", "2a", 0, 0.678, 0.3959], ["H", "2a", 0, 0.7769, 0.5278], ["H", "4b", 0.1205, 0.0275, 0.9803], ["H", "4b", 0.1169, 0.5084, 0.2412], ["H", "4b", 0.1808, 0.877, 0.7166], ["H", "4b", 0.1798, 0.6673, 0.9331], ["H", "4b", 0.202, 0.2953, 0.5544], ["H", "4b", 0.2512, 0.1245, 0.7298], ["Mg", "2a", 0, 0.1289, 0.3613], ["P", "2a", 0, 0.499, 0.733], ["O", "2a", 0, 0.4469, 0.2819], ["O", "2a", 0, 0.5198, 0.8714], ["O", "2a", 0, 0.7314, 0.6752], ["O", "2a", 0, 0.8163, 0.4412], ["O", "4b", 0.1839, 0.3755, 0.6918], ["O", "4b", 0.2062, 0.0304, 0.2411], ["O", "4b", 0.2224, 0.235, 0.4718]], "relaxed_in": "r²SCAN+rVV10", "starting_structure": "a measured one from the Crystallography Open Database"}, "values": {"sites": {"N": {"Vzz_1e21_V_per_m2": -0.66, "asymmetry": 0.93, "Vzz_axis": "towards a neighbouring H", "isotope": "14N", "quadrupole_coupling_size_MHz": 0.329, "highest_NQR_line_MHz": 0.323}, "H1": {"Vzz_1e21_V_per_m2": 3.16, "asymmetry": 0.01, "isotope": "2H", "quadrupole_coupling_size_MHz": 0.218, "highest_NQR_line_MHz": 0.164}, "H2": {"Vzz_1e21_V_per_m2": 2.29, "asymmetry": 0.03, "isotope": "2H", "quadrupole_coupling_size_MHz": 0.158, "highest_NQR_line_MHz": 0.12}, "H3": {"Vzz_1e21_V_per_m2": 3.6, "asymmetry": 0.13, "isotope": "2H", "quadrupole_coupling_size_MHz": 0.249, "highest_NQR_line_MHz": 0.195}, "H4": {"Vzz_1e21_V_per_m2": 2.89, "asymmetry": 0.17, "isotope": "2H", "quadrupole_coupling_size_MHz": 0.2, "highest_NQR_line_MHz": 0.158}, "H5": {"Vzz_1e21_V_per_m2": 2.78, "asymmetry": 0.02, "isotope": "2H", "quadrupole_coupling_size_MHz": 0.192, "highest_NQR_line_MHz": 0.145}, "H6": {"Vzz_1e21_V_per_m2": 2.75, "asymmetry": 0.14, "isotope": "2H", "quadrupole_coupling_size_MHz": 0.19, "highest_NQR_line_MHz": 0.149}, "H7": {"Vzz_1e21_V_per_m2": 2.7, "asymmetry": 0.17, "isotope": "2H", "quadrupole_coupling_size_MHz": 0.187, "highest_NQR_line_MHz": 0.148}, "H8": {"Vzz_1e21_V_per_m2": 2.82, "asymmetry": 0.13, "isotope": "2H", "quadrupole_coupling_size_MHz": 0.195, "highest_NQR_line_MHz": 0.153}, "H9": {"Vzz_1e21_V_per_m2": 2.69, "asymmetry": 0.12, "isotope": "2H", "quadrupole_coupling_size_MHz": 0.186, "highest_NQR_line_MHz": 0.145}, "H10": {"Vzz_1e21_V_per_m2": 2.99, "asymmetry": 0.13, "isotope": "2H", "quadrupole_coupling_size_MHz": 0.207, "highest_NQR_line_MHz": 0.162}, "Mg": {"Vzz_1e21_V_per_m2": 0.78, "asymmetry": 0.44, "isotope": "25Mg", "quadrupole_coupling_size_MHz": 3.77, "highest_NQR_line_MHz": 1.09}, "P": {"Vzz_1e21_V_per_m2": 0.25, "asymmetry": 0.19}, "O1": {"Vzz_1e21_V_per_m2": -11.1, "asymmetry": 0.86, "isotope": "17O", "quadrupole_coupling_size_MHz": 6.86, "highest_NQR_line_MHz": 1.85}, "O2": {"Vzz_1e21_V_per_m2": 8.11, "asymmetry": 0.01, "isotope": "17O", "quadrupole_coupling_size_MHz": 5.02, "highest_NQR_line_MHz": 1.51}, "O3": {"Vzz_1e21_V_per_m2": 8.1, "asymmetry": 0.01, "isotope": "17O", "quadrupole_coupling_size_MHz": 5.02, "highest_NQR_line_MHz": 1.5}, "O4": {"Vzz_1e21_V_per_m2": -13.8, "asymmetry": 0.73, "isotope": "17O", "quadrupole_coupling_size_MHz": 8.51, "highest_NQR_line_MHz": 2.35}, "O5": {"Vzz_1e21_V_per_m2": 8.17, "asymmetry": 0.17, "isotope": "17O", "quadrupole_coupling_size_MHz": 5.06, "highest_NQR_line_MHz": 1.51}, "O6": {"Vzz_1e21_V_per_m2": -12.1, "asymmetry": 0.74, "isotope": "17O", "quadrupole_coupling_size_MHz": 7.49, "highest_NQR_line_MHz": 2.07}, "O7": {"Vzz_1e21_V_per_m2": -11.5, "asymmetry": 0.8, "isotope": "17O", "quadrupole_coupling_size_MHz": 7.11, "highest_NQR_line_MHz": 1.94}}}, "ground_state": {"method": "r²SCAN+rVV10", "program": "dft", "energy_above_hull_meV_per_atom": 0, "magnetic_order": "none"}, "notes_on_the_results": {"notes": ["By Löwdin's projections, N's p orbital along the axis of Vzz holds 1.42 electrons, and the two across it 1.41 each on average. These counts move charge from anions to cations, so they compare only between sites with like neighbours, and to about 0.03 electron. In our tests an imbalance of under 0.2 electron followed the gradient poorly.", "Where the asymmetry is near 1, Vzz's sign and axis say little."]}, "run_times": {"this_property": ["r²SCAN+rVV10 single point with electric field gradients (58 atoms, 90 k-points): 18 s on 16 vCPUs (AMD EPYC).", "r²SCAN+rVV10 single point (58 atoms, 90 k-points): 34 s on 16 vCPUs (AMD EPYC).", "Together these used 14 vCPU-minutes."]}}